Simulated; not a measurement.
{"formula": "V2MoCr8", "space_group": "C2/m", "property": "plasma frequency and Fermi velocity", "method": {"name": "r²SCAN", "program": "The DFT code and BoltzTraP2 26.3.1", "known_error": "In our tests on 28 metals, its plasma frequencies missed the measured ones by 13% in the median and were mostly too high, most of all in the magnets Fe and FeSn, at 1.7 and 2.6 times the measured."}, "notes": ["BoltzTraP2 interpolated the bands from 11430 irreducible k-points. The sums over the Fermi surface are at 300 K, without spin–orbit coupling. The plasma frequency is Drude's, unscreened. All electrons are taken to have one mean free path λ, which isn't calculated. Correlations that make electrons heavier are left out.", "These are the figures of the magnetic order that is given, and can change much with that order.", "The remaining notes are on the crystal's structure and ground state.", "r²SCAN puts the magnetic metals Cr, Fe and Co too low in energy beside many of their compounds, so one that has been made can seem unstable, most of all where that element is among its competing phases.", "r²SCAN can give a metal moments that are too large, or that the real one lacks, and can choose the wrong order."], "values": {"plasma_frequency_eV": 3.88, "rms_fermi_velocity_1e5_m_per_s": 3.97, "resistivity_times_mean_free_path_1e-16_ohm_m2": 14.2, "lowest_plasma_frequency_eV": 2.86, "highest_plasma_frequency_eV": 5.17, "resistivity_times_mean_free_path_along_best_axis_1e-16_ohm_m2": 7.65, "resistivity_times_mean_free_path_along_worst_axis_1e-16_ohm_m2": 28.2}, "structure": {"cell": {"a": 15.218, "b": 2.956, "c": 6.694, "beta": 105.47}, "sites": [["V", "4i", 0.2726, 0, 0.362], ["Mo", "2a", 0, 0, 0], ["Cr", "4i", 0.0909, 0, 0.4574], ["Cr", "4i", 0.1828, 0, 0.9088], ["Cr", "4i", 0.3635, 0, 0.819], ["Cr", "4i", 0.455, 0, 0.2749]], "relaxed_in": "r²SCAN", "starting_structure": "a calculated one from the Alexandria database"}, "ground_state": {"method": "r²SCAN", "program": "dft", "energy_above_hull_meV_per_atom": 86, "magnetic_order": "antiferromagnetic"}, "notes_on_the_results": {"notes": ["The plasma frequency is 5.17 eV along b, 3.20 at 7° from the normal to the ab plane and 2.86 at 7° from a, with a root mean square of 3.88. On their own k-mesh, these sums have 0.48 states per eV and atom at the Fermi level.", "The resistivity times λ is 7.65 × 10⁻¹⁶ Ω m² along b, 22.4 at 2° from the normal to the ab plane and 28.2 at 2° from a, with a harmonic mean of 14.2."]}, "run_times": {"this_property": ["r²SCAN single point with band energies, 63 runs (22 atoms, 324 k-points, spin-polarised): from 75 s to 3.2 min (both of those: bands at 320 k-points) on 16 vCPUs (AMD EPYC), summing to 2.0 h.", "BoltzTraP2, band interpolation and Boltzmann transport, 4 runs (22 atoms): from 6 s (30 bands, 72 irreducible k-points) to 18 s (30 bands, 1,469 irreducible k-points) on 4 vCPUs (AMD EPYC), summing to 40 s.", "BoltzTraP2, band interpolation and Boltzmann transport, 2 runs (22 atoms, 32 bands): 63 s (4,158 irreducible k-points) and 7.3 min (11,430 irreducible k-points) on 32 vCPUs (AMD EPYC).", "Together these used 36 vCPU-hours."]}}